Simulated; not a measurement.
{"formula": "K2LiAsS4", "space_group": "Fddd", "property": "orbital make-up of the electronic states", "method": {"name": "r²SCAN+rVV10, with Löwdin's projections of the states", "program": "our DFT code", "known_error": "In our tests on 61 crystals, our DFT code and VASP agreed within 0.05 eV on a centre and 1 point on a share nine times in ten, but another choice of orbitals often changes a share by 10 to 60% of itself, and typically moves a centre by 0.1 eV, or by 0.3 for an early metal's d and 0.7 for a metal's p."}, "notes": ["Our DFT code projects the states on free atoms' orbitals, made orthogonal by Löwdin's method, and our own script averages over energy, so counts and shares are approximate.", "A shell's centre is the mean energy of the middle 80% of its filled states, over all its element's atoms, and its marks are the means around their 10% and 90% points. Its count includes its share of the bonds, so a formally empty shell has one too.", "Energies are from the valence-band top, and states are counted down to −17 eV. A shell may have gaps between its marks, so its centre is a mean and needn't be a level. Weight in a distant band can pull a mark far out, and the centre too.", "The shares of the highest filled and the lowest empty state are means over any states that are degenerate with them. Those within 0.3 eV can differ, since a flatter band nearby can outweigh that state.", "The rest of the states lies in shells that aren't named, such as most elements' outer s, or in no orbital, as between the atoms. Most metals' empty p shells aren't projected on, so their neighbours' counts and shares take in part of that weight.", "The remaining notes are on the crystal's structure and ground state.", "The gap in r²SCAN+rVV10 is typically 20 to 30% too narrow, by our tests."], "structure": {"origin_choice": 2, "cell": {"a": 5.689, "b": 12.777, "c": 23.173}, "sites": [["K", "16g", 0.125, 0.125, 0.3059], ["Li", "8a", 0.125, 0.125, 0.125], ["As", "8b", 0.125, 0.125, 0.625], ["S", "32h", 0.0945, 0.2742, 0.8224]], "relaxed_in": "r²SCAN+rVV10", "starting_structure": "a calculated one from the Alexandria database"}, "values": {"filled_shells": {"K 3p": {"electrons_per_atom": 6.0, "centre_eV": -13.34, "lower_mark_eV": -13.4, "upper_mark_eV": -13.3}, "As 4s": {"electrons_per_atom": 1.4, "centre_eV": -12.85, "lower_mark_eV": -15.3, "upper_mark_eV": -8.0}, "As 4p": {"electrons_per_atom": 2.8, "centre_eV": null, "lower_mark_eV": null, "upper_mark_eV": -4.1}, "S 3p": {"electrons_per_atom": 4.8, "centre_eV": -1.76, "lower_mark_eV": -4.7, "upper_mark_eV": -0.4}}, "shares_within_0.3_eV_of_the_valence_band_top_percent": {"S 3p": 98, "the rest": 2}, "shares_within_0.3_eV_of_the_conduction_band_bottom_percent": {"S 3p": 57, "As 4s": 26, "the rest": 17}, "shares_of_the_highest_filled_state_percent": {"S 3p": 99, "the rest": 1}, "shares_of_the_lowest_empty_state_percent": {"S 3p": 56, "As 4s": 26, "As 4p": 1, "the rest": 17}}, "ground_state": {"method": "r²SCAN+rVV10", "program": "our DFT code", "energy_above_hull_meV_per_atom": 68, "magnetic_order": "none"}, "notes_on_the_results": {"notes": ["Part of As 4p lies far down, among the s bands, which pull its lower mark down to −12.2 eV, and can pull its centre too, which comes out at −6.72 eV, so neither is given as a value.", "The highest energy at which K 3p holds most of the states is −13.22 eV, and the next band begins 0.95 eV above that."]}, "run_times": {"this_property": ["Our DFT code, r²SCAN+rVV10 single point with density of states (16 atoms, 5×5×5 k-mesh, 11×11×11 k-mesh for the density of states): 89 s on 16 vCPUs (Intel Xeon)."]}}